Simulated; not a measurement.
{"formula": "Hf3Mn2Pd", "space_group": "P4/mmm", "property": "relaxed structure and formation energy", "method": {"name": "r²SCAN", "program": "dft", "known_error": "On alloys and other crystals with few anions or none in our tests, it missed measured formation enthalpies by 0.05 eV per atom and volumes by 1.5% on average. Its competing phases and elements may have used any of our builds. Put on one zero, their energies agreed within 0.13 meV per atom in nine of ten, but about one magnetic run in fifty ended in another state."}, "notes": ["A learned potential took the relaxation's first steps, and DFT finished it. No distortion of lower symmetry was looked for, except any that an order of spins or orbitals brings, so the crystal may be unstable against one.", "The values with spin–orbit coupling rest on a further run, with no atom moved. All the others leave it out.", "The hull is built from a list of measured and predicted phases of these elements, in the same method. Most of those were relaxed by a learned potential and then loosely by DFT, which in a few left the potential's cell as it was.", "In our tests the cohesive energies of 22 transition metals missed by 0.4 eV per atom on average, and a compound carries its elements' errors in proportion.", "The states at the Fermi level are averaged over about 0.1 eV.", "A label such as Hf1 counts that element's sites, in the structure's order.", "The formation energy is relative to hcp Hf, antiferromagnetic δ-Mn (lower in r²SCAN than its usual form) and fcc Pd (ferromagnetic in r²SCAN, unlike the real metal; the moments lower that metal by about 10 meV per Pd atom).", "Our list of phases has no other structure of this formula, so none was compared."], "values": {"formation_energy_eV_per_atom": -0.263, "energy_above_hull_meV_per_atom": 90, "cohesive_energy_eV_per_atom": 5.2, "band_gap_eV": 0.0, "states_at_fermi_level_per_eV_per_atom": 0.29, "unenhanced_sommerfeld_coefficient_mJ_per_K2_per_mol_of_atoms": 0.69, "density_g_per_cm3": 12.73, "volume_Å3_per_atom": 16.35, "magnetic_order": "none", "formation_energy_with_spin_orbit_eV_per_atom": -0.271, "band_gap_with_spin_orbit_eV": 0.0, "states_at_fermi_level_with_spin_orbit_per_eV_per_atom": 0.33, "dimensions_of_bonding": 3, "is_polar": false, "nearest_neighbours_Å": {"Hf–Mn": 2.67, "Hf–Pd": 2.86}, "neighbours": {"Hf1": "8 Mn at 2.78 Å and 6 Hf (2 at 3.05 and 4 at 3.19 Å)", "Hf2": "4 Mn at 2.67 Å, 4 Pd at 2.86 Å and 6 Hf (1 at 3.05, 4 at 3.19 and 1 at 3.52 Å)", "Mn": "8 Hf (4 at 2.67 and 4 at 2.78 Å), 1 Pd at 3.18 Å and 5 Mn (4 at 3.19 and 1 at 3.26 Å)", "Pd": "8 Hf at 2.86 Å, 2 Mn at 3.18 Å and 4 Pd at 3.19 Å"}, "lowest_mixture_of_other_formulas": [{"formula": "HfMn2", "space_group": "P6_3/mmc", "share_of_atoms": 0.5, "formation_energy_eV_per_atom": -0.192, "structure_is_from": "the Materials Project"}, {"formula": "Hf2Pd", "space_group": "I4/mmm", "share_of_atoms": 0.5, "formation_energy_eV_per_atom": -0.514, "structure_is_from": "the Materials Project"}], "energy_above_that_mixture_meV_per_atom": 90}, "structure": {"cell": {"a": 3.194, "c": 9.612}, "sites": [["Hf", "1a", 0, 0, 0], ["Hf", "2g", 0, 0, 0.317], ["Mn", "2h", 0.5, 0.5, 0.1694], ["Pd", "1d", 0.5, 0.5, 0.5]], "relaxed_in": "r²SCAN", "before_relaxation": {"source": "a calculated one from the Alexandria database", "space_group": "P4/mmm", "cell": {"a": 3.202, "c": 9.69}, "sites": [["Hf", "1a", 0, 0, 0], ["Hf", "2g", 0, 0, 0.3166], ["Mn", "2h", 0.5, 0.5, 0.1683], ["Pd", "1d", 0.5, 0.5, 0.5]]}}, "notes_on_the_results": {"notes": ["This is the lowest state found from 15 collinear starts. With the two compared states relaxed and with the full k-points, this state lies 65 meV per Mn below parallel spins.", "Its electrons could fill whole bands, but these overlap the next by at least 1.15 eV."]}, "run_times": {"relaxation_and_ground_state": ["The learned potential PET-OMat, first guess at the structure, which DFT may not use (6 atoms): 16 s on 4 vCPUs (AMD EPYC).", "r²SCAN single point, 19 runs: from 8 s (6 atoms, 324 k-points, light settings) to 60 s (12 atoms, 192 k-points, spin-polarised, light settings) on 4 vCPUs (AMD EPYC), summing to 8.5 min.", "r²SCAN relaxation (6 atoms, 384 k-points, 5 steps): 16 s on 4 vCPUs (AMD EPYC).", "r²SCAN relaxation, 2 runs (6 atoms, spin-polarised): 13 s (324 k-points, 7 steps) and 37 s (864 k-points, 10 steps) on 16 vCPUs (AMD EPYC).", "r²SCAN single point, 2 runs (spin-polarised, light settings): 35 s (6 atoms, 288 k-points) and 5.1 min (12 atoms, 144 k-points) on 4 vCPUs (AMD EPYC).", "r²SCAN single point with band energies (6 atoms, 432 k-points, bands at 234 k-points): 25 s on 4 vCPUs (AMD EPYC).", "r²SCAN single point with density of states (6 atoms, 243 k-points, 1,944-point k-mesh for the density of states): 14 s on 4 vCPUs (AMD EPYC).", "r²SCAN+SOC single point with density of states (6 atoms, 243 k-points, 1,944-point k-mesh for the density of states): 23 s on 16 vCPUs (AMD EPYC).", "Together these used 81 vCPU-minutes."]}}